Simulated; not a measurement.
{"formula": "Ti2FePt", "space_group": "P4/mmm", "property": "Bader charges", "method": {"name": "r²SCAN, with Bader's analysis of the density", "program": "our DFT code", "known_error": "In our tests on over 100 crystals, our DFT code's and VASP's mean charges of an element differed by 0.01 e in the median, and by about 0.3 e at most, in perchlorates, where our DFT code's match a calculation with all the electrons."}, "notes": ["A Bader charge is not an oxidation state: in a salt it's usually smaller, and in an alloy it also counts how the atoms share the space.", "Our own script averages the atoms' charges, and gives any maximum of the density on a bond between two like atoms of a non-metal or metalloid to those atoms.", "Electrons between the atoms, as in an electride, count as an atom's unless the density has a maximum there.", "The values leave out spin–orbit coupling.", "The remaining notes are on the crystal's structure and ground state.", "r²SCAN puts the magnetic metals Cr, Fe and Co too low in energy beside many of their compounds, so one that has been made can seem unstable, most of all where that element is among its competing phases.", "r²SCAN can give a metal moments that are too large, or that the real one lacks, and can choose the wrong order."], "values": {"mean_charges_e": {"Ti": 1.35, "Fe": -1.13, "Pt": -1.57}, "mean_basin_volumes_Å3": {"Ti": 9.9, "Fe": 16.6, "Pt": 22.0}}, "structure": {"cell": {"a": 3.034, "c": 6.354}, "sites": [["Ti", "2g", 0, 0, 0.2303], ["Fe", "1c", 0.5, 0.5, 0], ["Pt", "1d", 0.5, 0.5, 0.5]], "relaxed_in": "r²SCAN", "starting_structure": "a calculated one from the Alexandria database"}, "ground_state": {"method": "r²SCAN", "program": "our DFT code", "energy_above_hull_meV_per_atom": 40, "magnetic_order": "antiferromagnetic"}, "run_times": {"this_property": ["Our DFT code, r²SCAN single point with Bader charges (8 atoms, 1,800 k-points, spin-polarised): 24 s on 16 vCPUs (AMD EPYC)."]}}